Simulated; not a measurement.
{"formula": "Cr2OCl2", "space_group": "Fddd", "property": "relaxed structure and formation energy", "method": {"name": "r²SCAN+U (U = 1 eV on Cr)", "program": "dft", "known_error": "On oxides and halides with a U in our tests, it missed measured formation enthalpies by 0.03 eV per atom and volumes by 1% on average. Its competing phases and elements may have used any of our builds. Put on one zero, their energies agreed within 0.13 meV per atom in nine of ten, but about one magnetic run in fifty ended in another state."}, "notes": ["A learned potential took the relaxation's first steps, and DFT finished it. No distortion of lower symmetry was looked for, except any that an order of spins or orbitals brings, so the crystal may be unstable against one.", "The hull is built from a list of measured and predicted phases of these elements, in the same method. Most of those were relaxed by a learned potential and then loosely by DFT, which in a few left the potential's cell as it was.", "The energies of the metals with a U, and of O₂, F₂ and Cl₂, each have a shift that is fitted to measured formation enthalpies.", "The formation energy is relative to Cr's fitted energy, O₂'s fitted energy and Cl₂'s fitted energy.", "Our list of phases has no other structure of this formula, so none was compared.", "In our tests on five chlorides and bromides, the gap in r²SCAN with a U was up to 1.5 eV too narrow.", "r²SCAN+U can choose the wrong magnetic order, or give one to a crystal that really has none."], "caution": "Some of these results are doubtful; see the notes after them.", "values": {"formation_energy_eV_per_atom": -1.552, "energy_above_hull_meV_per_atom": 51, "band_gap_eV": 2.34, "gap_is_direct": false, "least_direct_gap_eV": 2.52, "density_g_per_cm3": 3.36, "volume_Å3_per_atom": 18.86, "magnetic_order": "antiferromagnetic", "kind_of_order_is_decided_in_this_method": true, "net_moment_μB_per_formula_unit": 0.0, "dimensions_of_bonding": 3, "is_polar": false, "nearest_neighbours_Å": {"Cr–O": 2.01, "Cr–Cl": 2.39}, "neighbours": {"Cr": "2 O at 2.01 Å (180° apart), 4 Cl (2 at 2.39 and 2 at 3.12 Å) and 4 Cr (2 at 3.11 and 2 at 3.15 Å)", "O": "4 Cr at 2.01 Å", "Cl": "4 Cr (2 at 2.39 and 2 at 3.12 Å, the nearest two 82° apart)"}, "lowest_mixture_of_other_formulas": [{"formula": "CrCl2", "space_group": "Cmc2_1", "share_of_atoms": 0.6, "formation_energy_eV_per_atom": -1.352, "structure_is_by_analogy": true}, {"formula": "Cr2O3", "space_group": "R-3c", "share_of_atoms": 0.333, "formation_energy_eV_per_atom": -2.375, "structure_is_from": "the Materials Project"}, {"formula": "Cr", "share_of_atoms": 0.067}], "energy_above_that_mixture_meV_per_atom": 51}, "structure": {"origin_choice": 2, "cell": {"a": 7.341, "b": 10.218, "c": 10.058}, "sites": [["Cr", "16c", 0, 0, 0], ["O", "8a", 0.125, 0.125, 0.125], ["Cl", "16g", 0.125, 0.125, 0.4294]], "relaxed_in": "r²SCAN+U (U = 1 eV on Cr)", "before_relaxation": {"source": "a calculated one from the Open Quantum Materials Database", "space_group": "Fddd", "origin_choice": 2, "cell": {"a": 7.598, "b": 10.226, "c": 10.333}, "sites": [["Cr", "16c", 0, 0, 0], ["O", "8a", 0.125, 0.125, 0.125], ["Cl", "16g", 0.125, 0.125, 0.4266]]}}, "notes_on_the_results": {"notes": ["Through its 2 O and 4 Cl, Cr shares faces with 2 Cr, edges with 2 Cr, and corners with 8 Cr (Cr–O/Cl–Cr 126 to 154°).", "The CrCl₂ in the mixture lies 4 meV per atom below a measured form, which is in space group Pnnm (COD 2310476).", "The relaxed crystal is itself among the listed phases, one from OQMD.", "The lowest calculated mixture of competing phases rests on the fitted energy of Cr, with which that metal's compounds are usually off by 0.1 eV for each of its atoms, and seldom by over 0.3. Alloys and other metal-rich compounds of Cr are left out in r²SCAN+U, and one of them might lower the mixture.", "Occupations of the d shells' natural orbitals, out of 1 for each spin, with U = 1 eV on Cr: Cr, majority 0.99, 0.98 × 2, 0.95, 0.28 and minority 0.18, 0.07, 0.06, 0.05, 0.04.", "The electrons with a U may settle in several states, and this is the lowest that a search found in this cell.", "The band gap is indirect, from the zone-boundary point k = (1, 0, 0) to a point near k = (0, 0.75, 0.08). The least direct gap lies at a point near k = (0, 0.52, 0.12). Here k is in the reciprocal axes of the conventional cell."]}, "run_times": {"relaxation_and_ground_state": ["The learned potential PET-OMat, first guess at the structure, which DFT may not use (10 atoms): 12 s on 4 vCPUs (AMD EPYC).", "r²SCAN+U single point, 17 runs (spin-polarised): from 8 s (10 atoms, 3×3×3 k-mesh, light settings) to 47 s (20 atoms, 32 k-points, light settings) on 4 vCPUs (Intel Xeon), summing to 6.5 min.", "r²SCAN+U single point, 6 runs (spin-polarised): from 5 s (10 atoms, 192 k-points, light settings) to 19 s (10 atoms, 6×6×6 k-mesh) on 16 vCPUs, summing to 81 s.", "r²SCAN+U search for the lowest filling of the orbitals, 2 runs (10 atoms, 16 k-points, spin-polarised, light settings): 9 to 18 s each on 4 vCPUs (Intel Xeon).", "r²SCAN+U relaxation, 2 runs (10 atoms, 4×4×4 k-mesh, spin-polarised): 10 s (7 steps) and 13 s (6 steps) on 16 vCPUs (Intel Xeon).", "r²SCAN+U single point with band energies, 3 runs (10 atoms, 6×6×6 k-mesh, spin-polarised): from 8 s (bands at 30 k-points) to 19 s (bands at 44 k-points) on 16 vCPUs, summing to 43 s.", "Together these used 68 vCPU-minutes."]}}